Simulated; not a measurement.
{"film": "amorphous In–Zn oxide (In:Zn = 1:3)", "defect": "an added O₂ molecule", "series": "O₂ molecules in amorphous In–Zn oxide (In:Zn = 1:3), from site to site", "method": "Plane-wave PAW DFT in our DFT code, at the one k-point (¼, ¼, ¼) and at the film's own fixed lattice. r²SCAN found the structures, with the middle of a smooth cutoff at 330 eV in the searches and then at 540 eV. HSE06, DD-PBE0 and HISS are single points at those structures, at 510 eV. DD-PBE0 has 1/ε∞ = 0.252 of exact exchange, by the film's calculated ε∞, and HISS is a double range-separated hybrid. An even number of electrons was relaxed without spin, and then tested for a lower magnetic state in r²SCAN, but not in the hybrids. \"HSE06, relaxed\" is no single point, but has each structure converged again in HSE06. At each charge DFT relaxed starting structures about the site. Where a first round of those gave a form of the wanted sort, with an even number of electrons, a learned potential proposed more. The lowest form of that sort was taken, which needn't be the lowest in the cell. Where hops were searched, it then settled, step by step, into any lower minimum that it reaches with its charge kept, either over less than 0.2 eV or, if that minimum is no hop away, by a way no higher than its lowest hop. The film wasn't annealed about it. The two added O stay bonded: as a molecule at 0, a superoxide at −1 and a peroxide at −2. Unlike other even forms, the molecule was relaxed with spin, as a triplet, and has to keep at least 1.4 of its spin of 2 on its own atoms. Two separate added O may lie lower, and so may the charge −4, as two oxide ions. The first starts lay within about 3.5 Å of the chosen O, and were followed wherever they relaxed to. No dispersion correction was added, which would lower a molecule's energy in the film. Its turning and rattling are treated as harmonic vibrations, which is crude in a wide void. A formation energy has the Fermi level at the same method's conduction edge, counts O from ½O₂ at rest, and has Kumagai and Oba's correction for a charge's images. A level (q/q′) is the Fermi level at which those charges' lowest forms tie. Unless they say otherwise, levels are counted from the same method's conduction edge in the perfect cell, with its atoms at rest, so a positive one is in the band. The valence edge is that cell's highest filled level, and a level under it means that the holes would rather be in the band. Two charges' forms may lie at different places, and what is calculated from both then includes the energy of that move. The edges are from a 2×2×2 mesh through Γ. Electrons that spread over more than a quarter of the atoms are the band's, and give no value. Atoms' charges and spins, lengths and harmonic wavenumbers are r²SCAN's, the last with all but the defect's own atoms held. A free energy adds the ideal gases, those atoms' modes and an O₂'s spin states, less the chosen O's three modes for each O of the film that those atoms include or replace, and no other change in the film's vibrations or edges. To see whether the glass itself had relaxed, each of r²SCAN's forms was undone and relaxed, which can miss a gain. A form one hop away wasn't, and may include one. It's the end of a hop that was recorded, and others may end lower. In, Ga and Zn count as bonded to O, F or N within 2.65, 2.35 and 2.5 Å, and to Cl within 0.35 more. Two anions are bonded within 2.1 Å, or 2.3 with Cl. A metal's count of O leaves out an added O₂. Its bond to O is broken or made if it passes that length by 0.15 Å on both sides. Coordinates are in Å from the middle of the defect's anions, or from the O that has most of a lone hole, as are a form's distances to the chosen site and to other forms. The film's change leaves out any atom that is added or taken out, with its bonds.", "film's_making": "The film is modelled by 7 cubic, periodic and stoichiometric cells of 153 atoms, with no surface and no hydrogen of their own. A learned potential cooled each from a melt, at 30 K/ps from 1,900 to 700 K, at no pressure. Most compositions were cooled more slowly, but those like this one then tend to crystallise. 3 more of this film's cells were dropped for beginning to crystallise. r²SCAN relaxed the cells to zero pressure, though a cube keeps a shear stress of about 1 GPa, and aged them: it put a vacancy (neutral, and +2) or a proton at each O, or a hydride beside each metal atom, relaxed, undid that and relaxed again, and kept any form that was over 0.04 eV lower with no O–O or metal–metal bond. A wider search can still find lower ones. A sputtered or ALD film isn't made so, and its structure may differ.", "known_errors": "At 30 sites of ten such defects in three compositions, r²SCAN's search was repeated with up to twice the starts and other random shakes. Of their 55 forms, 51 kept their energy within 0.05 eV. The other four differed by 0.3 to 0.5 eV (20 to 35% of r²SCAN's mean gap), two each way, so a search can miss a lower form. In cells four times as large, relaxed again in r²SCAN at the lower cutoff and with no new search, 55 formation energies moved by 0.13 eV, and 39 levels by 0.12 (root mean squares; both about 9% of that gap). Those of charged added O, of two holes and of two trapped electrons moved by up to 0.5. At the same structures, 16 r²SCAN levels differed in VASP by 0.04 eV, and 47 formation energies by 0.08 (root mean squares; 3 and 6% of that gap). From each method's conduction edge, 27 two-electron levels of added O, and of N, F or Cl in an O's place, lay on average 0.60 eV higher in r²SCAN than in the RPA with G₀W₀'s edge, and 0.42 higher in HSE06 (20 and 14% of G₀W₀'s gap). DD-PBE0's and HISS's differed from the RPA's by 2 and 4% of it (root mean squares).", "lab_check": "No energy or level of this defect in an amorphous film was compared with a measurement, so those and their trends with composition are unchecked. We found no sound measured energy of a peroxide of In, Ga or Zn. In crystals, the enthalpies of making Li₂O₂, SrO₂ and BaO₂ from their metals' oxides and O₂ were compared with measured ones, at 298 K and with r²SCAN's harmonic modes. HSE06's were too high by 0.29 eV for each added O (a root mean square; 49% of their size), which misses our bar of 0.2 eV, DD-PBE0's by 49%, HISS's by 41% and r²SCAN's by 27%. HSE06's changes between metals were off by 17% of the measured changes, within our bar of 50%. HSE06's gap of amorphous InGaZnO₄ is 21% under measured ones, and DD-PBE0's and HISS's are 8 to 9% over.", "cell": {"atoms": "In18 Zn54 O81", "side_Å": 12.39, "film's_density_g/cm³": 6.03}, "site": "cell 3, site 72, an O that was chosen beside its cell's widest void", "cell's_gap_eV": {"r²SCAN": 0.96, "HSE06": 2.08, "DD-PBE0": 2.78, "HISS": 2.95, "HSE06, relaxed": 2.13}, "calculated_static_permittivity_in_the_correction": 13.3, "charges": [{"charge": "0", "starting_structures": "22, of which 7 shared their charge with a band, or had another spin on the molecule", "it_is": "a triplet O₂ molecule", "bonds": ["O–O at 1.240 Å"], "its_anions": [{"atom": "O", "its_metals_(and_how_many_O_each_has)": "Zn at 2.45 Å (4 O), In at 2.46 Å (5 O)", "Bader_charge_e": -0.21, "spin": 0.72}, {"atom": "O", "its_metals_(and_how_many_O_each_has)": "Zn at 2.34 Å (4 O)", "Bader_charge_e": -0.1, "spin": 0.85}], "from_the_chosen_site_Å": 2.96, "film's_change": {"furthest_move": "O by 1.27 Å", "move_over_0.5_Å": "1 O", "bonds_made": "1 Zn–O"}, "its_own_atoms'_wavenumbers_cm⁻¹": [1317, 327, 255, 166, 130, 112], "formation_energy_eV": {"r²SCAN": 1.0, "HSE06": 1.74, "DD-PBE0": 1.73, "HISS": 1.8, "HSE06, relaxed": 1.63}, "to_add_for_a_free_energy_eV": {"against": "0.2 bar of O₂", "100 °C": 0.65, "250 °C": 0.89}}, {"charge": "−1", "starting_structures": "14, of which 1 shared their charge with a band, or had another spin on the molecule", "it_is": "a superoxide ion", "bonds": ["O–O at 1.346 Å"], "its_anions": [{"atom": "O", "its_metals_(and_how_many_O_each_has)": "Zn at 2.15 Å (4 O), Zn at 2.31 Å (4 O)", "Bader_charge_e": -0.37, "spin": 0.49}, {"atom": "O", "its_metals_(and_how_many_O_each_has)": "Zn at 2.06 Å (3 O), Zn at 2.21 Å (4 O)", "Bader_charge_e": -0.48, "spin": 0.35}], "from_the_chosen_site_Å": 2.82, "film's_change": {"furthest_move": "O by 1.55 Å", "move_over_0.5_Å": "2 O and 2 Zn", "bonds_broken": "2 Zn–O", "bonds_made": "1 Zn–O"}, "its_own_atoms'_wavenumbers_cm⁻¹": [1072, 440, 318, 214, 185, 149], "highest_filled_Kohn–Sham_level,_where_it's_over_the_valence_edge_and_lies_at_the_defect,_from_the_conduction_edge_eV": {"HSE06, relaxed": -1.79}, "formation_energy_eV": {"r²SCAN": 0.3, "HSE06": 0.63, "DD-PBE0": 0.3, "HISS": 0.11, "HSE06, relaxed": 0.56}, "of_which_the_images'_correction_in_r²SCAN_eV": 0.09, "to_add_for_a_free_energy_eV": {"against": "0.2 bar of O₂", "100 °C": 0.7}}, {"charge": "−2", "starting_structures": "39", "it_is": "a peroxide ion", "bonds": ["O–O at 1.506 Å"], "its_anions": [{"atom": "O", "its_metals_(and_how_many_O_each_has)": "Zn at 2.00 Å (3 O), Zn at 2.17 Å (4 O), Zn at 2.21 Å (4 O)", "Bader_charge_e": -0.74}, {"atom": "O", "its_metals_(and_how_many_O_each_has)": "Zn at 2.15 Å (4 O), Zn at 2.15 Å (4 O), Zn at 2.35 Å (4 O)", "Bader_charge_e": -0.71}], "from_the_chosen_site_Å": 2.79, "film's_change": {"furthest_move": "O by 1.55 Å", "move_over_0.5_Å": "2 O and 2 Zn", "bonds_broken": "2 Zn–O", "bonds_made": "1 Zn–O"}, "its_own_atoms'_wavenumbers_cm⁻¹": [841, 429, 338, 268, 254, 202], "highest_filled_Kohn–Sham_level,_where_it's_over_the_valence_edge_and_lies_at_the_defect,_from_the_conduction_edge_eV": {"r²SCAN": -0.22, "HSE06": -1.34, "DD-PBE0": -2.05, "HISS": -2.23, "HSE06, relaxed": -1.32}, "formation_energy_eV": {"r²SCAN": 0.22, "HSE06": 0.33, "DD-PBE0": -0.31, "HISS": -0.56, "HSE06, relaxed": 0.26}, "of_which_the_images'_correction_in_r²SCAN_eV": 0.39, "to_add_for_a_free_energy_eV": {"against": "0.2 bar of O₂", "100 °C": 0.73}}], "between_the_charges'_forms_in_r²SCAN_Å": {"0 and −1": 2.9, "0 and −2": 3.2, "−1 and −2": 0.4}, "levels_from_the_conduction_edge_eV": {"(0/−2)": {"r²SCAN": -0.39, "HSE06": -0.7, "DD-PBE0": -1.02, "HISS": -1.18, "HSE06, relaxed": -0.68}, "(0/−1)": {"r²SCAN": -0.7, "HSE06": -1.11, "DD-PBE0": -1.44, "HISS": -1.69, "HSE06, relaxed": -1.06}, "(−1/−2)": {"r²SCAN": -0.08, "HSE06": -0.3, "DD-PBE0": -0.6, "HISS": -0.66, "HSE06, relaxed": -0.3}}, "correlation_energy_U,_the_second_electron's_level_less_the_first's_eV": {"r²SCAN": 0.62, "HSE06": 0.82, "DD-PBE0": 0.83, "HISS": 1.03, "HSE06, relaxed": 0.76}, "stablest_of_these_charges_at_the_conduction_edge,_before_any_hop": {"r²SCAN": "−2", "HSE06": "−2", "DD-PBE0": "−2", "HISS": "−2", "HSE06, relaxed": "−2"}, "those_methods_agree_on_it": true, "notes": ["At charge −2, in r²SCAN, the highest filled level lies over the conduction edge or within 0.3 eV of it, so in a larger cell the band may take its electrons."], "note_on_the_runs": "A run of rough relaxations has up to four, with the time of all and the steps of the longest.", "run_times": ["rough r²SCAN relaxations of a search, in our DFT code, 8 runs (153 to 155 atoms): 44 to 1,296 s each on 8 vCPUs (AMD EPYC, Intel Xeon).", "rough r²SCAN relaxations of a search, in our DFT code, 29 runs (153 to 155 atoms): 89 to 1,408 s each on 4 vCPUs (AMD EPYC, Intel Xeon).", "relaxations with a learned potential, and not DFT (155 atoms): 5 s on one shared H100.", "r²SCAN relaxation and single point, in our DFT code (155 atoms): 583 s on 16 vCPUs (Intel Xeon).", "single points in HSE06, DD-PBE0, HISS, with the search for lower states, in our DFT code, 3 runs (155 atoms): 36 to 290 s each on one H100.", "HSE06 relaxation and single point, in our DFT code, 2 runs (155 atoms): 19 to 83 s each on one H100.", "r²SCAN force constants by finite differences, in our DFT code, 4 runs (153 to 155 atoms): 144 to 1,668 s each on 8 vCPUs (AMD EPYC, Intel Xeon).", "r²SCAN relaxation and single point, in our DFT code, 2 runs (155 atoms): 314 to 384 s each on 8 vCPUs (AMD EPYC, Intel Xeon).", "HSE06 relaxation and single point, in our DFT code (155 atoms): 2,155 s on 16 vCPUs (AMD EPYC).", "the molecule O₂ in each method, in our DFT code (2 atoms): 72 s on one H200.", "r²SCAN relaxation and single point, in our DFT code (153 atoms): 11 s on one H200.", "single points in HSE06, DD-PBE0, HISS, with the search for lower states, in our DFT code (153 atoms): 33 s on one H200.", "HSE06 relaxation and single point, in our DFT code (153 atoms): 17 s on one H200.", "single points in r²SCAN, HSE06, DD-PBE0, HISS, with the search for lower states, in our DFT code (153 atoms): 92 s on one H200.", "single points in HSE06, with the search for lower states, in our DFT code (153 atoms): 29 s on one H200."]}